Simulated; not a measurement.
{"formula": "LiAm(CN2)2", "space_group": "P2_1/m", "property": "magnetic ordering temperature, exchange couplings and magnons", "method": {"name": "r²SCAN fit to collinear orders' energies, with a classical Monte Carlo", "program": "The DFT code and UppASD 6.0.2", "known_error": "Our tests had too few crystals with such spins to give its error."}, "notes": ["These values belong to the calculated collinear order, which may well not be the real one, and another order would have others.", "The couplings are from the energies of collinear orders, with the relaxed crystal held. 15 runs were made, in cells of up to 32 atoms. The k-meshes have 48 to 96 points.", "The Curie–Weiss temperature is much rougher than an ordering temperature, and can have the wrong sign where couplings compete.", "With the same couplings, quantum spins S would have mean-field and Curie–Weiss temperatures (S + 1)/S times as large as these classical ones.", "The remaining notes are on the crystal's structure and ground state.", "Nearly all the compounds of Am from which the hull is built are copies of like elements' compounds, so a missing competing phase is likelier than usual.", "A partly filled 5f shell has several states in r²SCAN, and a calculation can end in one that is up to 0.1 eV per atom above the lowest, with another gap and another ranking of the magnetic orders. In our tests against measurement, r²SCAN bound trivalent americium too weakly, by about 0.8 eV for each Am atom, and tetravalent by 0.4. So it can make americium divalent where it really isn't.", "The ground state's moments on americium are the spins alone, without the orbital moments that spin–orbit coupling brings. In trivalent americium, the usual kind, the orbital moment cancels the spin, so americium may really have no moment.", "r²SCAN puts the filled 5f levels of americium too high and the empty ones too low, so the real gap may be much wider than r²SCAN's.", "With spin–orbit coupling a gap in r²SCAN is usually too narrow, so it needn't be nearer the real one than the gap without.", "r²SCAN can choose the wrong magnetic order, or give one to a crystal that really has none."], "caution": "Some of these results are doubtful; see the notes after them.", "values": {"curie_temperature_K": null}, "structure": {"cell": {"a": 5.447, "b": 3.605, "c": 10.027, "beta": 100.8}, "sites": [["Li", "2e", 0.0824, 0.25, 0.3513], ["Am", "2e", 0.5289, 0.25, 0.8081], ["C", "2e", 0.7151, 0.25, 0.4707], ["C", "2e", 0.9193, 0.25, 0.1091], ["N", "2e", 0.1441, 0.25, 0.1546], ["N", "2e", 0.6924, 0.25, 0.0682], ["N", "2e", 0.6972, 0.25, 0.3454], ["N", "2e", 0.746, 0.25, 0.5939]], "relaxed_in": "r²SCAN", "starting_structure": "a guess, made by putting other elements into another crystal's structure, with its cell estimated from like compounds, by learned potentials and a fit to DFT's volumes"}, "ground_state": {"method": "r²SCAN", "program": "dft", "energy_above_hull_meV_per_atom": 14, "magnetic_order": "ferromagnetic", "kind_of_order_is_decided_in_this_method": false}, "notes_on_the_results": {"notes": ["Because of the f moments of Am, none of the figures below is given as a value.", "They are fitted to E = −Σ J e·e over pairs of unit vectors, so a positive J favours parallel spins. There are 6 couplings, out to 6.5 Å, which take in those of longer bonds. Of the couplings, 1 is too small to tell from none, and taken as none. The model lacks a coupling between spins two steps apart along a row of neighbours, at 7.2 Å, which no order in a merely doubled cell can show. The fit misses the energies by 0.11 meV per spin, where those energies span 7.8 meV per spin. So large a misfit could hide weak couplings that matter, so the results are rough. The spins are Am 6.0 μB, by the orders' net moments. Spin–orbit coupling is left out, and the functional describes the f moments of Am badly, so what follows may be far from the truth.", "The chief couplings in meV, each with the first atom's number of such neighbours: Am–Am +1.26 (2 at 3.60 Å), +0.53 (2 at 4.31 Å), +1.19 (2 at 5.45 Å), +0.84 (2 at 6.08 Å), +0.93 (4 at 6.53 Å).", "All of one atom's couplings add up to: Am +11.3 meV.", "In the model this order is stable against every small turn, so no spiral, canting or other order lies lower. But the coupling that the model lacks, two steps along a row, can turn such an order into a spiral, and usually lowers the ordering temperature. So a spiral isn't ruled out for the crystal.", "In a classical Monte Carlo (UppASD) it orders at 29 K, against 44 K in mean field. In one direction its order has next to no stiffness, since its layers or chains are hardly coupled or since couplings cancel, and a lone layer or chain of such spins never quite orders. So the Monte Carlo's figure is only an estimate: the temperature at which the order spreads across the finite sample that was simulated, or across one of its layers. Whether and where the real crystal orders would depend on its anisotropy and on quantum fluctuations, which are left out. The Curie–Weiss temperature is +44 K for these classical spins.", "Magnons, by UppASD's linear spin-wave theory without anisotropy: their band is 5.2 meV wide, and some spins twist almost freely, at least in one direction, so no stiffness is given for the long waves.", "The remaining notes are on the crystal's structure and ground state.", "The magnetic order is undecided, since the lowest states are too close to rank with confidence.", "The gap depends on the order: in r²SCAN and on the same k-points, another state, with opposed spins and no net moment, has a gap that is 0.14 eV wider."]}, "run_times": {"this_property": ["r²SCAN single point, 15 runs (spin-polarised): from 22 s to 2.2 min (both of those: 32 atoms, 48 k-points) on 16 vCPUs (Intel Xeon), summing to 10 min.", "UppASD, classical Heisenberg Monte Carlo temperature scan with the model's ground state and spin waves (2 spins and 12 couplings per cell, supercells of some thousands of spins): 32 s on 16 vCPUs (AMD EPYC).", "Together these used 2.8 vCPU-hours."]}}